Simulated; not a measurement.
{"formula": "WPd12Ga3", "space_group": "P4/mmm", "property": "Bader charges", "method": {"name": "r²SCAN, with Bader's analysis of the density", "program": "our DFT code", "known_error": "In our tests on over 100 crystals, our DFT code's and VASP's mean charges of an element differed by 0.01 e in the median, and by about 0.3 e at most, in perchlorates, where our DFT code's match a calculation with all the electrons."}, "notes": ["Sites are numbered by element in the order of the structure's list, and are given only where an element's atoms differ by 0.05 e or more.", "A Bader charge is not an oxidation state: in a salt it's usually smaller, and in an alloy it also counts how the atoms share the space.", "Our own script averages the atoms' charges, and gives any maximum of the density on a bond between two like atoms of a non-metal or metalloid to those atoms.", "Electrons between the atoms, as in an electride, count as an atom's unless the density has a maximum there.", "The values leave out spin–orbit coupling."], "values": {"mean_charges_e": {"W": 1.19, "Pd": -0.26, "Ga": 0.66}, "charges_of_unlike_sites_e": {"Pd1": -0.31, "Pd2": -0.24, "Pd3": -0.26, "Pd4": -0.27, "Pd5": -0.26}, "mean_basin_volumes_Å3": {"W": 13.6, "Pd": 15.5, "Ga": 12.2}}, "structure": {"cell": {"a": 3.885, "c": 15.628}, "sites": [["W", "1a", 0, 0, 0], ["Pd", "1c", 0.5, 0.5, 0], ["Pd", "1d", 0.5, 0.5, 0.5], ["Pd", "2h", 0.5, 0.5, 0.2474], ["Pd", "4i", 0, 0.5, 0.121], ["Pd", "4i", 0, 0.5, 0.3751], ["Ga", "1b", 0, 0, 0.5], ["Ga", "2g", 0, 0, 0.2604]], "relaxed_in": "r²SCAN", "starting_structure": "a calculated one from the Alexandria database"}, "ground_state": {"method": "r²SCAN", "program": "our DFT code", "energy_above_hull_meV_per_atom": 40, "magnetic_order": "none"}, "run_times": {"this_property": ["Our DFT code, r²SCAN single point with Bader charges (16 atoms, 864 k-points): 41 s on 16 vCPUs (Intel Xeon)."]}}